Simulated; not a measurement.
{"material": "amorphous Hf₆₇Si₂₇Al₆ oxide", "family": "amorphous high-κ oxides", "design": {"base": "Hf", "second": "Si", "second_percent": 27, "third": "Al", "third_percent": 6, "fourth": null, "fourth_percent": 0, "nitrogen": 0}, "nominal_atomic_percent": {"Al": 2.02, "Hf": 22.56, "O": 66.33, "Si": 9.09}, "method": "One cell of this glass, which learned potentials quenched from the melt and DFT then relaxed. One cell's values scatter about the glass's. Springs kept the hot anions from pairing. So fast a quench leaves more disorder than a real glass has, and the composition may really crystallise or unmix. VASP then calculated the cells in r²SCAN+rVV10 at one k-point, without spin. A cell counts as relaxed if no force is over 0.15 eV/Å. A learned potential proposes how the ions follow a strain or a field, and directions in which it slides are pinned. That can leave one cell's modulus a fifth too high. The moduli are Voigt's averages, an upper bound. Neighbours are counted within 1.32 times the cation's usual distance to its three nearest anions, and their means are over the cations. The mean bond length averages each kind of bond's median. The formation energy is from the elements' crystals and molecules, whose runs had their own cutoff and k-meshes, with no correction. The electrons' responses are plain r²SCAN's. The spectrum is of independent electrons on a finer mesh, with the empty bands raised by HSE06's shift. Tauc's line is fitted where α is 30,000 to 200,000 per cm, and no gap is given where it ends well below the cells' lowest transitions. The index is at 633 nm, from ε∞ in a finite field, with that spectrum's dispersion.", "check_against_measurements": {"summary": "Against measurements on dense films and bulk glasses of oxides and oxynitrides, this method's mean error, and its root-mean-square error in a change, were: density 1% low and 5% (45 cases); Young's modulus 18% low and 21% (29 cases); index 1% high and 3% (34 cases); dielectric constant κ 3% low and 37% (76 cases); Tauc gap 13% low and 23% (31 cases, and 1 with no value). Over amorphous materials of all sorts, they were 1% high and 2% for 50 bond lengths, and 1% high and 13% for 53 coordination numbers. No formation energy or thermal conductivity was compared.", "properties": {"density": {"bar": "met", "least_change_taken_as_resolved": "12%"}, "Young's modulus": {"bar": "missed, with an error in a change of 21% (23% among films), against a bar of 11% and 64% for predicting no change", "least_change_taken_as_resolved": "26%"}, "refractive index": {"bar": "missed, with an error in a change of 4.1% among films, against a bar of 3.5% and 19% for predicting no change", "least_change_taken_as_resolved": "7%"}, "dielectric constant κ": {"bar": "missed, with an error in a change of 37% (45% among films), against a bar of 15% and 90% for predicting no change", "least_change_taken_as_resolved": "57%"}, "Tauc gap": {"bar": "missed, with an error in a change of 23%, against a bar of 9% and 39% for predicting no change", "least_change_taken_as_resolved": "26%"}, "mean bond length": {"bar": "missed, with an error in a change of 2.7% among films, against a bar of 2% and 22% for predicting no change", "least_change_taken_as_resolved": "4%"}, "mean coordination number": {"bar": "missed, with an error in a change of 13% (15% among films), against a bar of 10% and 69% for predicting no change", "least_change_taken_as_resolved": "17%"}}}, "atoms_in_the_cell": {"Al": 2, "Hf": 22, "O": 65, "Si": 9}, "density_g_per_cm3": 6.762, "mean_coordination": 5.545, "mean_bond_length_angstrom": 1.999, "formation_energy_ev_per_atom": -3.436, "failures": ["It gave no elastic constants. They came out unstable, which this method's noise can cause."], "structure_from_the_learned_potential": {"cubic_cell_side_angstrom": 10.954, "positions_angstrom": {"Al": [[4.622, 10.453, 2.771], [3.126, 8.718, 8.959]], "Hf": [[0.91, 8.039, 0.586], [8.845, 10.202, 0.384], [8.273, 10.496, 3.762], [3.642, 6.125, 0.33], [2.611, 5.235, 8.004], [7.81, 5.267, 4.264], [5.261, 4.229, 2.546], [8.853, 5.121, 1.2], [5.319, 6.818, 7.643], [1.138, 7.894, 6.794], [5.635, 0.366, 10.264], [2.008, 3.387, 2.828], [0.618, 4.823, 5.466], [6.694, 8.002, 1.272], [8.868, 9.072, 6.596], [10.047, 2.388, 3.577], [8.562, 6.333, 7.792], [3.878, 4.81, 5.232], [5.796, 9.825, 7.008], [0.09, 1.689, 0.704], [5.97, 4.25, 9.878], [1.99, 7.123, 3.637]], "O": [[9.776, 3.258, 1.736], [7.259, 0.988, 0.657], [9.442, 4.071, 4.653], [2.261, 6.888, 1.676], [1.698, 9.203, 8.081], [3.284, 10.916, 3.701], [2.22, 8.788, 5.008], [3.638, 10.303, 9.875], [4.592, 4.989, 7.036], [9.161, 8.69, 4.444], [8.051, 1.634, 3.274], [0.839, 1.715, 2.583], [8.125, 9.308, 2.152], [6.052, 0.181, 8.376], [5.339, 7.566, 5.673], [6.289, 0.068, 2.987], [7.223, 8.126, 7.481], [1.236, 3.508, 0.918], [10.115, 8.77, 10.952], [0.774, 5.857, 7.353], [9.979, 7.734, 7.637], [5.907, 4.611, 4.557], [9.227, 6.328, 2.996], [2.306, 3.957, 6.44], [4.36, 5.541, 9.388], [1.921, 9.656, 0.993], [7.874, 6.694, 0.487], [6.862, 9.568, 10.845], [1.283, 5.159, 3.476], [8.773, 10.467, 7.992], [1.687, 0.411, 5.64], [7.418, 4.454, 2.42], [10.828, 9.616, 6.215], [5.431, 2.369, 9.943], [10.726, 5.733, 0.301], [7.325, 10.138, 5.534], [10.627, 3.32, 10.021], [4.136, 10.317, 6.109], [9.955, 0.604, 4.803], [6.789, 5.675, 8.535], [5.584, 4.99, 0.645], [0.053, 6.934, 4.91], [9.797, 0.367, 1.753], [2.424, 7.603, 10.214], [3.429, 4.515, 1.67], [8.681, 2.139, 8.587], [4.898, 7.561, 0.678], [10.015, 0.57, 10.061], [8.27, 6.269, 5.913], [4.862, 8.624, 8.401], [4.108, 6.356, 3.678], [2.354, 6.197, 5.436], [4.256, 0.084, 1.124], [0.256, 8.052, 2.682], [3.1, 7.148, 7.678], [0.767, 3.016, 4.596], [9.428, 4.595, 8.1], [3.726, 3.339, 3.891], [1.875, 1.075, 0.031], [10.748, 1.08, 7.36], [1.927, 4.904, 9.873], [5.623, 2.4, 2.112], [4.965, 8.784, 3.171], [8.105, 4.062, 10.365], [6.666, 6.966, 3.325]], "Si": [[6.847, 1.404, 2.172], [2.844, 10.343, 5.123], [9.603, 0.787, 8.485], [2.828, 10.771, 0.278], [0.142, 0.246, 5.994], [5.29, 7.466, 4.043], [0.669, 4.483, 10.747], [10.052, 7.544, 3.704], [9.175, 3.52, 9.241]]}}, "structure_relaxed_by_dft": {"cubic_cell_side_angstrom": 10.9, "positions_angstrom": {"Al": [[4.593, 10.416, 2.747], [3.109, 8.688, 8.902]], "Hf": [[0.892, 7.981, 0.564], [8.776, 10.134, 0.366], [8.238, 10.443, 3.697], [3.614, 6.09, 0.344], [2.605, 5.212, 7.976], [7.779, 5.262, 4.272], [5.241, 4.223, 2.558], [8.808, 5.083, 1.193], [5.304, 6.794, 7.643], [1.147, 7.85, 6.763], [5.596, 0.368, 10.199], [2.022, 3.325, 2.833], [0.598, 4.791, 5.452], [6.656, 7.933, 1.229], [8.829, 8.968, 6.515], [9.985, 2.368, 3.571], [8.55, 6.313, 7.786], [3.848, 4.789, 5.225], [5.798, 9.789, 6.968], [0.065, 1.66, 0.711], [5.946, 4.249, 9.844], [1.998, 7.099, 3.626]], "O": [[9.697, 3.219, 1.718], [7.238, 0.983, 0.635], [9.401, 4.065, 4.662], [2.225, 6.822, 1.663], [1.691, 9.197, 8.024], [3.267, 0.034, 3.668], [2.226, 8.769, 4.967], [3.603, 10.27, 9.806], [4.56, 4.973, 7.026], [9.12, 8.657, 4.384], [7.984, 1.653, 3.279], [0.81, 1.669, 2.583], [8.071, 9.216, 2.113], [6.04, 0.222, 8.319], [5.315, 7.509, 5.658], [6.269, 0.048, 2.933], [7.185, 8.067, 7.479], [1.191, 3.485, 0.959], [10.039, 8.697, 10.879], [0.762, 5.813, 7.338], [9.959, 7.71, 7.643], [5.891, 4.619, 4.579], [9.192, 6.287, 2.965], [2.289, 3.94, 6.398], [4.358, 5.551, 9.351], [1.881, 9.623, 0.976], [7.826, 6.629, 0.419], [6.825, 9.511, 10.752], [1.351, 5.113, 3.507], [8.717, 10.374, 7.925], [1.683, 0.424, 5.624], [7.381, 4.434, 2.435], [10.775, 9.545, 6.154], [5.407, 2.375, 9.916], [10.671, 5.706, 0.289], [7.302, 10.066, 5.489], [10.582, 3.291, 9.956], [4.144, 10.289, 6.059], [9.899, 0.608, 4.79], [6.775, 5.614, 8.477], [5.561, 5.011, 0.669], [0.06, 6.903, 4.88], [9.7, 0.344, 1.786], [2.408, 7.567, 10.153], [3.41, 4.46, 1.66], [8.613, 2.098, 8.541], [4.827, 7.57, 0.705], [9.952, 0.545, 10.018], [8.302, 6.337, 5.876], [4.847, 8.614, 8.366], [4.089, 6.3, 3.649], [2.344, 6.213, 5.457], [4.232, 0.085, 1.105], [0.269, 8.021, 2.656], [3.085, 7.13, 7.664], [0.764, 2.986, 4.573], [9.375, 4.541, 8.013], [3.741, 3.316, 3.888], [1.867, 1.112, 0.027], [10.703, 1.06, 7.341], [1.954, 4.864, 9.861], [5.574, 2.39, 2.082], [4.864, 8.754, 3.202], [8.073, 4.032, 10.31], [6.624, 6.942, 3.284]], "Si": [[6.814, 1.415, 2.145], [2.845, 10.323, 5.086], [9.535, 0.748, 8.436], [2.799, 10.733, 0.267], [0.14, 0.235, 5.967], [5.253, 7.432, 4.029], [0.671, 4.445, 10.704], [10.013, 7.507, 3.667], [9.126, 3.481, 9.174]]}}, "run_times": ["melt and quench on the learned potential PET-MAD-S 1.6 (with VASP's single points, to correct its pressure), 4 runs (98 to 101 atoms): 3,080 to 4,424 s each on 4 vCPUs (Intel Xeon).", "r²SCAN+rVV10 relaxation in VASP, 6 runs (98 to 101 atoms): 275 to 1,483 s each on 16 vCPUs (AMD EPYC, Intel Xeon).", "r²SCAN response to a field in VASP, 4 runs (98 to 101 atoms): 841 to 1,504 s each on 16 vCPUs (AMD EPYC, Intel Xeon).", "r²SCAN+rVV10 force constants in VASP, 4 runs (98 to 101 atoms): 546 to 656 s each on 16 vCPUs (AMD EPYC, Intel Xeon).", "r²SCAN+rVV10 elastic constants in VASP, 4 runs (98 to 101 atoms): 873 to 1,288 s each on 16 vCPUs (AMD EPYC, Intel Xeon).", "HSE06 levels in VASP, 4 runs (98 to 101 atoms): 173 to 236 s each on 16 vCPUs (AMD EPYC).", "r²SCAN optical spectrum in VASP, 4 runs (98 to 101 atoms): 525 to 817 s each on 16 vCPUs (AMD EPYC).", "r²SCAN+rVV10 elastic constants in VASP, with no result, 2 runs: 893 to 1,303 s each on 16 vCPUs (AMD EPYC).", "melt and quench on the learned potential PET-MAD-S 1.6, 2 runs (98 to 101 atoms): 4,738 to 5,020 s each on 4 vCPUs (Intel Xeon)."]}